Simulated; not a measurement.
{"formula": "MnPdTeO6", "space_group": "P-31c", "property": "lattice thermal conductivity", "of": {"temperature_K": 300}, "method": {"name": "the phonons' Boltzmann equation with three-phonon, four-phonon and isotope scattering but none by spins, and wave-like tunnelling between branches, on forces from r²SCAN+U", "program": "The DFT code, phono3py 4.13 and FourPhonon 1.3, with our own scripts for the force constants", "known_error": "In our test of r²SCAN near 300 K on 44 crystals that are bonded in three dimensions, it lay typically 13% above single crystals' measured values and 50% above polycrystals', and one in ten was off by a factor of 2. None of those was a metal or a magnet, or held hydrogen."}, "notes": ["The conductivity is a mean over directions, for the perfect lattice as it is at 0 K, whether or not that survives to this temperature.", "The force constants were fitted to the forces in 20 randomly displaced supercells, with Born charges found by perturbation theory with PBEsol+U, on the crystal as relaxed in that, with a U of 3.9 eV on Mn.", "The strongest bonds set the cubic forces' share, which says little of a loosely held atom.", "The carriers' medians are weighted by the heat that each mode carries, and that of the free path needn't be the product of the other two. These medians follow whichever modes still carry the heat, so more scattering can raise them.", "The carriers' speed along a direction is only its part that way, and the figures that name no direction are of the mean.", "Branches are counted from the lowest at each wavevector.", "The phonons' mesh has 405 wavevectors, and a listed mode's share of the heat is that of all its equivalent wavevectors together. The modes nearest Γ also stand for the longer waves that the mesh misses, so their shares, and those of the lowest frequencies, depend on the mesh.", "Tunnelling between branches is in the conductivity, and is left out of the shares of the heat and of the medians.", "The crystal is taken as perfectly ordered, and any mixing of its elements on one kind of site, as in a solid solution, would usually lower the conductivity, and greatly if their masses differ widely.", "The heat capacity and the diffusivity too are the vibrations' alone.", "Wavevectors q are in the reciprocal axes of the conventional cell.", "The values leave out spin–orbit coupling.", "The remaining notes are on the crystal's structure and ground state.", "In our tests on oxides of divalent Mn or Ni, the gap in r²SCAN with a U was mostly too narrow, by up to 1.8 eV.", "r²SCAN+U can choose the wrong magnetic order, or give one to a crystal that really has none."], "caution": "The crystal's structure or ground state is in some doubt; see the notes after the results.", "values": {"conductivity_W_per_m_K": 13, "conductivity_by_axis_W_per_m_K": {"a": 16, "b": 16, "c": 5.9}, "isotopically_pure_conductivity_W_per_m_K": 13, "conductivity_in_100_nm_grains_W_per_m_K": 7.6, "conductivity_by_axis_within_one_100_nm_grain_W_per_m_K": {"a": 9.6, "b": 9.6, "c": 3.7}, "frequency_below_which_heat_is_carried_in_100_nm_grains_cm-1": {"50%": 101, "90%": 227}, "percent_of_heat_by_the_lowest_three_branches_in_100_nm_grains": 46, "lattice_thermal_diffusivity_mm2_per_s": 4.9, "isochoric_heat_capacity_MJ_per_m3_K": 2.61, "heat_carriers": {"median_free_path_nm": 48, "median_speed_km_per_s": 3.1, "median_lifetime_ps": 15, "percent_of_heat_capacity_that_carries_half_the_heat": 1.2}, "heat_carriers_along_the_best_direction": {"median_speed_km_per_s": 2.6, "median_lifetime_ps": 15, "percent_of_heat_capacity_that_carries_half_the_heat": 0.77}, "heat_carriers_along_the_worst_direction": {"median_speed_km_per_s": 2.0, "median_lifetime_ps": 16, "percent_of_heat_capacity_that_carries_half_the_heat": 0.58}, "frequency_below_which_heat_is_carried_cm-1": {"50%": 79, "90%": 178}, "percent_of_heat_by_frequency_cm-1": {"0 to 50": 18, "50 to 75": 29, "75 to 100": 17, "100 to 125": 15, "125 to 150": 9, "150 to 175": 2, "175 to 200": 3, "200 to 225": 1, "225 to 250": 2, "over 250": 4}, "percent_of_heat_by_branch": {"1": 12, "2": 26, "3": 22, "4": 7, "5": 13, "6": 7, "7 to 54": 13}, "modes_that_carry_the_most_heat": [{"branch": 3, "at": "q = (1/9, 0, 0)", "equivalent_wavevectors": 6, "frequency_cm-1": 57, "speed_km_per_s": 6.7, "lifetime_ps": 46, "percent_of_heat": 8.9}, {"branch": 2, "at": "q = (1/9, 0, 0)", "equivalent_wavevectors": 6, "frequency_cm-1": 31, "speed_km_per_s": 3.5, "lifetime_ps": 160, "percent_of_heat": 8.6}, {"branch": 3, "at": "q = (1/9, 0, 1/5)", "equivalent_wavevectors": 12, "frequency_cm-1": 64, "speed_km_per_s": 6.0, "lifetime_ps": 18, "percent_of_heat": 4.5}, {"branch": 1, "at": "q = (1/9, 0, 1/5)", "equivalent_wavevectors": 12, "frequency_cm-1": 34, "speed_km_per_s": 3.0, "lifetime_ps": 40, "percent_of_heat": 2.6}, {"branch": 3, "at": "q = (0, 0, 1/5)", "equivalent_wavevectors": 2, "frequency_cm-1": 34, "speed_km_per_s": 4.6, "lifetime_ps": 81, "percent_of_heat": 2.3}, {"branch": 2, "at": "q = (1/9, 0, 2/5)", "equivalent_wavevectors": 12, "frequency_cm-1": 51, "speed_km_per_s": 2.9, "lifetime_ps": 49, "percent_of_heat": 2.3}, {"branch": 5, "at": "q = (2/9, 0, 1/5)", "equivalent_wavevectors": 12, "frequency_cm-1": 113, "speed_km_per_s": 5.7, "lifetime_ps": 11, "percent_of_heat": 2.0}, {"branch": 2, "at": "q = (1/9, 1/9, 0)", "equivalent_wavevectors": 6, "frequency_cm-1": 53, "speed_km_per_s": 3.6, "lifetime_ps": 48, "percent_of_heat": 1.9}], "heat_capacity_weighted_anharmonic_linewidth_percent_of_frequency": 0.79, "cubic_forces_at_classical_thermal_displacements_percent_of_harmonic": 14, "four_phonon_percent_of_heat_carrying_phonons_scattering": 4, "tunnelling_percent_of_conductivity": 2}, "structure": {"cell": {"a": 5.121, "c": 9.242}, "sites": [["Mn", "2b", 0, 0, 0], ["Pd", "2c", "1/3", "2/3", 0.25], ["Te", "2d", "2/3", "1/3", 0.25], ["O", "12i", 0.0089, 0.3587, 0.6347]], "relaxed_in": "r²SCAN+U (U = 1.7 eV on Mn)", "starting_structure": "a calculated one from the Alexandria database"}, "ground_state": {"method": "r²SCAN+U", "program": "dft", "energy_above_hull_meV_per_atom": 0, "magnetic_order": "antiferromagnetic"}, "notes_on_the_results": {"notes": ["The forces are those of the antiferromagnetic state that was calculated, at 0 K. Its spins then have less symmetry than the crystal, so the fit averages the force constants over their domains, and misses the harmonic forces by 1.1%. Heat that the spins carry is left out, and so is their scattering of phonons. That scattering would lower the lattice's part, above all where the spins are disordered. In our test at 300 K, MnF₂, MnO and MnTe, and NiO and Fe₂O₃ with a U, came out at 0.7 to 1.4 times their measured conductivities, but Cr₂O₃ at 3.4 times.", "The conductivity would be 5% higher without four-phonon scattering, and 1% higher in the relaxation-time approximation.", "Our own correction for the longest sound waves, which phono3py's mesh samples poorly, gives 13% of the conductivity.", "The grains' walls are taken to scatter every phonon. The conductivity in grains includes 0.24 W/(m K) of tunnelling, which was calculated again with the walls' scattering added to the modes' widths. The values by axis within one grain include tunnelling.", "By the fitted force constants, the lowest optical mode at Γ is 74 cm⁻¹, moving the atoms mostly perpendicular to c, with 39% of its kinetic energy on Te, 34% on Pd and 27% on O; and the lowest mode of the waves that double the cell, at A, is 48 cm⁻¹, moving the atoms mostly perpendicular to c, with 35% of its kinetic energy on Te, 29% on Pd, 26% on O and 10% on Mn. A mode can be low because its atoms are heavy, so these shares needn't show which atom is held most loosely.", "A separate calculation of its harmonic spectrum, by frozen waves, found no imaginary mode at its own wavevectors.", "The remaining notes are on the crystal's structure and ground state.", "A non-collinear magnetic order, of which none was calculated, is likely to be lower."]}, "run_times": {"this_property": ["Drawing of randomly displaced supercells: 7 s on 4 vCPUs (AMD EPYC).", "r²SCAN+U single point, 22 runs (spin-polarised): from 65 s (216 atoms, 2 k-points) to 7.9 min (360 atoms, 4 k-points) on 16 vCPUs (AMD EPYC), summing to 79 min.", "r²SCAN+U single point, 2 runs (360 atoms, 2×2×2 k-mesh, spin-polarised): 6.8 to 7.6 min each on 32 vCPUs (AMD EPYC).", "PBEsol+U single point, 2 runs (72 atoms, spin-polarised): 31 s (16 k-points) and 61 s (60 k-points) on 16 vCPUs (AMD EPYC).", "PBEsol+U relaxation (72 atoms, 16 k-points, spin-polarised, 5 steps): 52 s on 16 vCPUs (AMD EPYC).", "PBEsol+U single point with band energies, 3 runs (72 atoms, 60 k-points, spin-polarised): from 71 s (bands at 10 k-points) to 1.9 min (bands at 25 k-points) on 16 vCPUs (AMD EPYC), summing to 4.8 min.", "PBEsol+U DFPT permittivity and Born charges with their ground state (72 atoms, 3×3×3 k-mesh, further k-points of its own for the field's response, spin-polarised): 8.5 min on 16 vCPUs (AMD EPYC).", "phono3py and FourPhonon, phonon Boltzmann transport with three-phonon scattering and randomly sampled four-phonon processes, after a fit of force constants to given forces (18 atoms, 405 three-phonon q-points): 4.2 min on 16 vCPUs (Intel Xeon).", "Together these used 34 vCPU-hours."]}}